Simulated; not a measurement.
{"formula": "CdZn4Te4S", "space_group": "Imm2", "property": "orbital make-up of the electronic states", "method": {"name": "r²SCAN+rVV10, with Löwdin's projections of the states", "program": "our DFT code", "known_error": "In our tests on 61 crystals, our DFT code and VASP agreed within 0.05 eV on a centre and 1 point on a share nine times in ten, but another choice of orbitals often changes a share by 10 to 60% of itself, and typically moves a centre by 0.1 eV, or by 0.3 for an early metal's d and 0.7 for a metal's p."}, "notes": ["Our DFT code projects the states on free atoms' orbitals, made orthogonal by Löwdin's method, and our own script averages over energy, so counts and shares are approximate.", "A shell's centre is the mean energy of the middle 80% of its filled states, over all its element's atoms, and its marks are the means around their 10% and 90% points. Its count includes its share of the bonds, so a formally empty shell has one too.", "In our tests against measurement (in arXiv:1505.05245 and arXiv:2007.11150), r²SCAN put the d states of Zn and Cd 1.6 to 3.2 eV too high.", "Energies are from the valence-band top, and states are counted down to −17 eV. A shell may have gaps between its marks, so its centre is a mean and needn't be a level. Weight in a distant band can pull a mark far out, and the centre too.", "The shares of the highest filled and the lowest empty state are means over any states that are degenerate with them. Those within 0.3 eV can differ, since a flatter band nearby can outweigh that state.", "These states are calculated without spin–orbit coupling, which would split Te 5p.", "The remaining notes are on the crystal's structure and ground state.", "The gap in r²SCAN+rVV10 is typically 20 to 30% too narrow, by our tests.", "With spin–orbit coupling a gap in r²SCAN+rVV10 is usually too narrow, so it needn't be nearer the real one than the gap without."], "caution": "Some of these results are doubtful; see the notes after them.", "structure": {"cell": {"a": 4.276, "b": 21.19, "c": 6.039}, "sites": [["Cd", "2a", 0, 0, 0], ["Zn", "4d", 0, 0.2031, 0.0543], ["Zn", "4d", 0, 0.4078, 0.0528], ["Te", "4d", 0, 0.1009, 0.3018], ["Te", "4d", 0, 0.3045, 0.3023], ["S", "2b", 0, 0.5, 0.2638]], "relaxed_in": "r²SCAN+rVV10", "starting_structure": "a calculated one, made by putting other elements into a structure from the Materials Project or the Crystallography Open Database and relaxing it with the learned potential PET-OMat"}, "values": {"filled_shells": {"Cd 4d": {"electrons_per_atom": 10.0, "centre_eV": -8.52, "lower_mark_eV": -8.7, "upper_mark_eV": -8.3}, "Zn 3d": {"electrons_per_atom": 10.0, "centre_eV": -6.88, "lower_mark_eV": -7.0, "upper_mark_eV": -6.6}, "Te 5s": {"electrons_per_atom": 1.9, "centre_eV": -11.15, "lower_mark_eV": -11.6, "upper_mark_eV": -7.8}, "Te 5p": {"electrons_per_atom": 5.1, "centre_eV": -2.4, "lower_mark_eV": -5.2, "upper_mark_eV": -0.8}, "S 3p": {"electrons_per_atom": 5.2, "centre_eV": -3.23, "lower_mark_eV": -5.9, "upper_mark_eV": -1.5}}, "shares_within_0.3_eV_of_the_valence_band_top_percent": {"Te 5p": 85, "S 3p": 6, "Zn 3d": 4, "the rest": 4}, "shares_within_0.3_eV_of_the_conduction_band_bottom_percent": {"Te 5s": 19, "Te 5p": 8, "S 3p": 2, "the rest": 71}, "shares_of_the_highest_filled_state_percent": {"Te 5p": 89, "Zn 3d": 4, "S 3p": 3, "the rest": 3}, "shares_of_the_lowest_empty_state_percent": {"Te 5s": 23, "Te 5p": 1, "the rest": 75}}, "ground_state": {"method": "r²SCAN+rVV10", "program": "our DFT code", "energy_above_hull_meV_per_atom": 28, "magnetic_order": "none"}, "notes_on_the_results": {"notes": ["The rest of the states lies in shells that aren't named, such as most elements' outer s, or in no orbital, as between the atoms. At the conduction-band bottom it is so large that the named shells are a poor description. Most metals' empty p shells aren't projected on, so their neighbours' counts and shares take in part of that weight."]}, "run_times": {"this_property": ["Our DFT code, r²SCAN+rVV10 single point with density of states (10 atoms, 6×6×6 k-mesh, 13×13×13 k-mesh for the density of states): 68 s on 16 vCPUs (AMD EPYC)."]}}